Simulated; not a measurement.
{"formula": "Rb2Ag2US4", "space_group": "C2/m", "property": "magnetic ground state among collinear orders", "method": {"name": "r²SCAN+rVV10", "program": "dft", "known_error": "On compounds of Ce, Yb and the actinides in our tests, it told rightly whether a magnet has a net moment or is an antiferromagnet in 29 of 41, and gave moments to 30 of 43 that have no magnetic order. Its competing phases and elements may have used any of our builds. Put on one zero, their energies agreed within 0.13 meV per atom in nine of ten, but about one magnetic run in fifty ended in another state."}, "notes": ["The moments are spins alone, and a site's is that within a sphere whose radius is about 0.4 of its atom's shortest bond.", "A label such as S1 counts that element's sites, in the structure's order.", "The values with spin–orbit coupling rest on a further run, with no atom moved and the spins started along c. All the others leave it out. A small change in an actinide's spin doesn't show that the coupling matters little.", "A partly filled 5f shell has several states in r²SCAN, and a calculation can end in one that is up to 0.1 eV per atom above the lowest, with another gap and another ranking of the magnetic orders.", "The moments on uranium are the spins alone, without the orbital moment, which opposes the spin and is usually as large or larger. The real moments on uranium, and their order, may be quite different, or they may vanish.", "r²SCAN puts the filled 5f levels of uranium too high and the empty ones too low, so the real gap may be much wider than r²SCAN's.", "The ground state's two gaps alone don't show whether spin–orbit coupling has inverted the bands.", "With spin–orbit coupling a gap in r²SCAN+rVV10 is usually too narrow, unless the bands are inverted, so it needn't be nearer the real one than the gap without."], "caution": "Some of these results are doubtful; see the notes after them.", "structure": {"cell": {"a": 14.958, "b": 4.129, "c": 7.816, "beta": 109.95}, "sites": [["Rb", "4i", 0.1348, 0, 0.5668], ["Ag", "4i", 0.3194, 0, 0.0191], ["U", "2a", 0, 0, 0], ["S", "4i", 0.1906, 0, 0.1868], ["S", "4i", 0.4893, 0, 0.23]], "relaxed_in": "r²SCAN+rVV10", "starting_structure": "a calculated one from the Alexandria database"}, "values": {"magnetic_order": "ferromagnetic", "kind_of_order_is_decided_in_this_method": false, "net_moment_μB_per_formula_unit": 2.0, "magnetisation_T": 0.1, "site_moments_μB": {"U": 1.95, "S1": -0.04, "S2": -0.04}, "with_spin_orbit": {"sizes_of_spin_moments_μB": {"U": 1.79}, "net_spin_moment_μB_per_formula_unit": 1.87}, "without_it_on_the_same_k_points": {"sizes_of_spin_moments_μB": {"U": 1.95}, "net_spin_moment_μB_per_formula_unit": 2.0}, "list_of_orders": [{"order": "spins opposed in all of the U–U pairs at 4.13 Å, half at 7.76 Å and none at 7.82 Å", "energy_meV_per_magnetic_atom": -41}, {"order": "spins opposed in none of the U–U pairs at 4.13 Å, all at 7.76 Å and none at 7.82 Å", "energy_meV_per_magnetic_atom": -0.5}, {"order": "parallel spins", "energy_meV_per_magnetic_atom": 0}, {"order": "spins opposed in none of the U–U pairs at 4.13 Å, all at 7.76 Å and all at 7.82 Å", "energy_meV_per_magnetic_atom": 0.6}]}, "ground_state": {"method": "r²SCAN+rVV10", "program": "dft", "energy_above_hull_meV_per_atom": 0}, "notes_on_the_results": {"notes": ["By their coarse meshes of k-points, the list's energies can be several meV off.", "The magnetic order is undecided, since the states that were compared may fill their orbitals differently. The values are for the one that ends lowest.", "This is the lowest state found from seven collinear starts. The list's distances and energies, per U, are from rougher runs with fewer k-points, on the structure relaxed from parallel spins. With the two compared states relaxed and with the full k-points, the best other state lies 13.2 meV per U higher. The list leaves out further states, from +1.1 up. In the list, the state at +0.6 is a metal.", "The rougher runs and the final ones disagree by far more than their k-points explain, so they probably reached different fillings of the orbitals. So the differences from parallel spins in the list aren't couplings of the spins, and the order is in doubt."]}}